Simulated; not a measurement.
{"what": "The least recoil energy that knocks SiCl off a surface, as in sputtering and in the ion step of plasma atomic layer etching", "surface": "Si(111), with one Cl on each top Si atom", "kick": "It's given to the group SiCl, led by its Si, 25° from the outward normal, towards one azimuth that was drawn at random from those with no atom straight ahead. All its atoms get the same velocity, whereas a real collision usually hits one. Of a recoil of the Si alone, only 44% would be the motion of the group as a whole, so its threshold could be quite different.", "series": "Other records change the material, its ending, the modifier, its coverage, the kicked atoms or the angle.", "method": "Born–Oppenheimer molecular dynamics in plane-wave PAW DFT, with r²SCAN in VASP, a cutoff of 400 eV and no dipole correction. It has a shifted 2×2 mesh, Gaussian smearing of 0.08 eV, whose free energy it follows, and the PAW files Cl, H and Si.", "search": "The kicked atoms are given one common velocity, and the rest start still, at 0 K. Velocity Verlet moves them on VASP's forces, with no thermostat and a time step that keeps each move under about 0.1 Å. As bonds stretch, the electrons are solved again from spin-polarised starts, and a lower state is taken. A trial near the threshold then goes back to about where that state became the lower. The energy that it still gains is added to the outward motion of the kicked atoms and their ligands. A trial ends once the leading atom has turned back, or has come clear, with whatever it carries, by 2.5 Å more than the covalent radii's sum and at least 4 Å, or by 0.8 Å less once it's over the whole slab and pulled by under 0.2 eV/Å. One that does neither in 1.6 ps or 700 steps, or that nears the slab's next image, counts as not leaving. One that is clear counts as leaving if it has energy to spare. That is its kinetic energy along the normal, less the binding that remains and the numerical drift of the total energy, of which a hot molecule, or one with atoms that weren't kicked, is charged only its rise's share. The binding comes from the slab and the fragment calculated apart, each neutral and as it stands. Kicks are tried until one that takes it off and one that doesn't lie within 6%. That assumes that a stronger kick never does less, which can fail where the atom runs into others or can take them with it. Where that seemed likely, a weaker kick was tried too.", "limits": "This is one site and one direction, and counts only the first flight. What leaves is taken to be neutral, and the electrons stay in their lowest state that was found. Their total spin is free to change, which a real flight may be too quick for, and would then cost more. There are no vibrations, which would spread the threshold, and no spin–orbit coupling, which would lower it for a heavy open-shell atom. It isn't the ion energy at which sputtering begins, since an ion passes on only part of its energy, and that has to be turned outwards.", "check_against_measurements": "Three thresholds in r²SCAN were checked against electron-beam damage. A threshold's largest part is the energy to free an atom, which was checked by 24 elements' cohesive energies, without zero-point or spin–orbit terms. In r²SCAN those are a mean of 0.36 eV (6%) off, and the differences between elements 0.51 eV (25%), of which 94% have the right sign. The three thresholds meet the marks that were set beforehand, but those differences miss theirs, of 20%, so a comparison between elemental solids is rough. Si's own cohesive energy is 4.67 eV, 0.2% over its sublimation enthalpy at 298 K (CODATA, 1989). Its bonds to other elements weren't checked.", "slab": "Cl₉H₉Si₅₄, over 115 Å². The slab was cut from the bulk crystal, with 3 bilayers and an H-capped back. The lowest bilayer and its H are held. Its lattice is r²SCAN+rVV10's, from our DFT code. Its free atoms were relaxed in r²SCAN in VASP, to a largest force of 0.03 eV/Å.", "threshold_in_r²SCAN": {"eV": 9.32, "between_eV": [9.307, 9.819], "found": "where the spare energy vanishes, by interpolation", "the_Si_leaves_just_above_it_as": "SiCl", "ratio_to_the_frozen_removal_energy": 1.52, "note": "After a kick of 9.307 eV, SiCl comes clear, but too slowly along the normal to get away. It then still has 0.9 eV of sideways motion, and wasn't followed further, so it might bounce off, and a kick under this threshold remove it in the end."}, "the_kicked_atoms": {"about": "In r²SCAN, before the kick. Bonds are judged by distance, up to 1.25 times the covalent radii's sum, but none is counted between a compound's cations, and only one for an H on a non-metal. Bader's charges scatter by about 0.1 e between like atoms, and divide a bond between the host's own atoms unreliably.", "kicked_mass_Da": 63.5, "depth_of_the_Si_under_the_highest_atom_Å": 2.06, "bonds_to_the_rest_Å": {"Si–Si": [2.35, 2.35, 2.35]}, "bonds_within_the_group_Å": {"Si–Cl": [2.06]}, "Bader_charges_e": {"the_kicked_Si": 0.76, "the_whole_group": 0.04, "mean_of_the_atoms_that_hold_it": {"Si": 0.01}}, "the_slab's_gap_on_these_k_points_eV": 1.36}, "frozen_removal_energy": {"about": "The energy to take the kicked atoms far away with every atom frozen, theirs and the slab's, as single points on the r²SCAN structure. The slab and the free atoms are each neutral, and each the lowest that a few starting spins led to. The other methods start from r²SCAN's electronic states, and only rVV10 has long-range dispersion. Nothing relaxes, so it's more than a desorption energy.", "eV": {"r²SCAN": 6.14, "r²SCAN+rVV10": 6.44, "PBEsol": 5.94, "RPBE": 5.08, "HSE06": 6.22}, "the_methods": "agree that it costs energy", "spread_eV": 1.36, "spread_%_of_r²SCAN's": 22.2, "moments_in_r²SCAN_μB": {"free SiCl": 1, "the slab that is left": 0.0}, "note": "A level of the slab's is partly filled, by the smearing or at only some k-points, so its moment isn't an isolated vacancy's."}, "trials_in_r²SCAN": [{"kick_eV": 9.307, "outcome": "SiCl comes clear, but would fall back", "after_fs": 242, "steps_calculated": 98, "highest_rise_of_the_group's_centre_Å": 4.88, "kinetic_energy_along_the_normal_eV": 0.29, "binding_that_remains_eV": 0.21, "spare_eV": -0.01, "gained_by_changes_of_spin_state_eV": 0.03, "drift_of_the_total_energy_%_of_the_kick": 1.6}, {"kick_eV": 9.819, "outcome": "SiCl leaves", "after_fs": 226, "steps_calculated": 98, "highest_rise_of_the_group's_centre_Å": 5.17, "kinetic_energy_along_the_normal_eV": 0.57, "binding_that_remains_eV": 0.12, "spare_eV": 0.36, "gained_by_changes_of_spin_state_eV": 0.03, "drift_of_the_total_energy_%_of_the_kick": 1.6}], "the_slowest_flight_that_left": {"about": "In r²SCAN, after the kick of 9.819 eV. The rise, the kinetic energy and the pull are along the normal, for the centre of mass of the kicked atoms with any ligands that hung on them, less any that have broken away. Their moment is that within the PAW spheres, which hold only part of it.", "columns": ["fs", "rise_Å", "kinetic_energy_eV", "the_cell's_potential_energy_eV", "pull_back_eV_per_Å", "moment_μB"], "rows": [[11.27, 0.55, 7.12, 1.13, 3.17, 0.0], [21.69, 1.0, 5.43, 2.82, 4.06, 0.0], [37.35, 1.57, 3.46, 4.76, 2.41, 0.0], [54.16, 2.07, 2.62, 5.6, 1.13, 0.0], [71.31, 2.53, 2.21, 5.68, 0.68, 0.0], [92.53, 3.06, 1.83, 6.39, 0.94, 0.0], [115.02, 3.55, 1.29, 6.48, 1.17, 0.0], [142.56, 4.04, 0.82, 6.88, 0.76, 0.0], [176.41, 4.52, 0.59, 6.98, 0.18, 0.17], [214.72, 5.03, 0.58, 6.92, 0.03, 0.31]], "hardest_pull_eV_per_Å": 4.07, "at_a_rise_of_Å": 1.0, "as_SiCl_comes_clear": {"angle_from_the_normal_deg": 54, "kinetic_energy_of_its_sideways_motion_eV": 1.07, "kinetic_energy_of_its_rotation_and_vibration_eV": 0.73, "kinetic_energy_of_the_slab_eV": 0.94, "largest_move_of_an_atom_of_the_slab_Å": 0.29}}, "tests_of_the_method": {"The frozen removal energy in r²SCAN on a Γ-centred 3×3 mesh": {"eV": 6.14, "difference_eV": 0.0, "difference_%": 0.0}}, "structure": {"about": "In Å, with atoms counted from 0.", "cell": [[11.531, 0.0, 0.0], [-5.766, 9.986, 0.0], [0.0, 0.0, 24.6]], "symbols": ["Si", "Si", "Si", "Si", "Si", "Si", "Si", "Si", "Si", "Si", "Si", "Si", "Si", "Si", "Si", "Si", "Si", "Si", "Si", "Si", "Si", "Si", "Si", "Si", "Si", "Si", "Si", "Si", "Si", "Si", "Si", "Si", "Si", "Si", "Si", "Si", "Si", "Si", "Si", "Si", "Si", "Si", "Si", "Si", "Si", "Si", "Si", "Si", "Si", "Si", "Si", "Si", "Si", "Si", "H", "H", "H", "H", "H", "H", "H", "H", "H", "Cl", "Cl", "Cl", "Cl", "Cl", "Cl", "Cl", "Cl", "Cl"], "positions": [[1.922, 7.767, 3.495], [5.766, 1.11, 3.495], [3.844, 4.438, 3.495], [5.766, 7.767, 3.495], [9.609, 1.11, 3.495], [7.687, 4.438, 3.495], [-1.922, 7.767, 3.495], [1.922, 1.11, 3.495], [0.0, 4.438, 3.495], [0.0, 6.658, 4.28], [3.844, 0.0, 4.28], [1.922, 3.329, 4.28], [3.844, 6.658, 4.28], [7.687, 0.0, 4.28], [5.766, 3.329, 4.28], [-3.844, 6.658, 4.28], [0.0, 0.0, 4.28], [-1.922, 3.329, 4.28], [3.844, 6.658, 6.628], [7.688, 0.0, 6.628], [5.766, 3.329, 6.628], [-3.843, 6.658, 6.628], [0.0, 0.0, 6.628], [-1.922, 3.329, 6.628], [0.0, 6.658, 6.628], [3.844, 0.0, 6.628], [1.922, 3.329, 6.628], [1.923, 5.548, 7.415], [0.001, 8.876, 7.415], [3.844, 2.219, 7.415], [5.766, 5.548, 7.415], [3.844, 8.876, 7.415], [7.688, 2.219, 7.415], [-1.921, 5.548, 7.415], [-3.843, 8.876, 7.415], [0.001, 2.219, 7.415], [5.766, 5.548, 9.77], [3.844, 8.877, 9.77], [7.688, 2.22, 9.77], [-1.921, 5.548, 9.77], [-3.843, 8.877, 9.77], [0.001, 2.22, 9.77], [1.922, 5.548, 9.77], [0.0, 8.877, 9.77], [3.844, 2.219, 9.77], [3.845, 4.438, 10.541], [1.923, 7.767, 10.541], [5.767, 1.11, 10.541], [7.688, 4.438, 10.541], [5.766, 7.767, 10.541], [9.61, 1.11, 10.541], [0.001, 4.438, 10.54], [-1.921, 7.767, 10.541], [1.923, 1.11, 10.541], [1.922, 7.767, 2.0], [5.765, 1.11, 2.0], [3.843, 4.438, 2.0], [5.765, 7.767, 2.0], [9.609, 1.11, 2.0], [7.687, 4.438, 2.0], [-1.922, 7.767, 2.0], [1.922, 1.11, 2.0], [0.0, 4.438, 2.0], [3.846, 4.438, 12.603], [1.924, 7.768, 12.602], [5.767, 1.11, 12.602], [7.689, 4.438, 12.603], [5.766, 7.767, 12.603], [9.61, 1.109, 12.602], [0.002, 4.438, 12.602], [-1.92, 7.767, 12.603], [1.924, 1.109, 12.602]], "held_atoms": [0, 1, 2, 3, 4, 5, 6, 7, 8, 9, 10, 11, 12, 13, 14, 15, 16, 17, 54, 55, 56, 57, 58, 59, 60, 61, 62], "kicked_atoms": [45, 63], "direction_of_the_kick": [-0.033, 0.421, 0.906], "moves_of_over_0.2_Å_by_the_end_of_the_trial_at_9.819_eV": {"Si 42": [-0.19, 0.12, 0.01], "Si 45": [-0.14, 3.33, 5.6], "Cl 63": [-0.49, 4.92, 4.83], "Cl 65": [-0.1, 0.26, -0.01], "Cl 71": [0.11, 0.27, -0.02]}}, "run_times": ["r²SCAN relaxation in VASP (72 atoms): 329 s on 32 vCPUs (AMD EPYC).", "single point in VASP (r²SCAN), 6 runs (70 to 72 atoms): 76 to 575 s each on 32 vCPUs (AMD EPYC, Intel Xeon).", "single points of a free atom or molecule in VASP, in several spin states (r²SCAN), 3 runs (2 atoms): 35 to 76 s each on 16 vCPUs (AMD EPYC).", "a leg of a r²SCAN trajectory in VASP, 4 runs (72 atoms): 3,673 to 4,710 s each on 32 vCPUs (AMD EPYC).", "single points in VASP (r²SCAN, r²SCAN+rVV10, PBEsol, RPBE), 2 runs (70 to 72 atoms): 142 to 174 s each on 32 vCPUs (AMD EPYC).", "single points of a free atom or molecule in VASP, in several spin states (r²SCAN, r²SCAN+rVV10, PBEsol, RPBE) (2 atoms): 394 s on 16 vCPUs (AMD EPYC).", "r²SCAN single point in VASP, with Bader's charges by critic2 (72 atoms): 129 s on 32 vCPUs (AMD EPYC).", "single points in VASP (r²SCAN, HSE06), 2 runs (70 to 72 atoms): 853 to 1,057 s each on 32 vCPUs (AMD EPYC).", "single points of a free atom or molecule in VASP, in several spin states (r²SCAN, HSE06) (2 atoms): 87 s on 16 vCPUs (AMD EPYC)."]}